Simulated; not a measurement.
{"formula": "YP3O9", "space_group": "C222_1", "property": "spin–orbit splittings at the band edges", "method": {"name": "r²SCAN with spin–orbit coupling", "program": "dft", "known_error": "In our tests on 11 semiconductors with no atom heavier than tellurium, r²SCAN's split-off energies were typically 5% under the measured ones (in Carrier and Wei, arXiv:cond-mat/0403409), while its gaps are usually too narrow, and its spin splittings have had only one test against measurement (Sakano et al., arXiv:1205.3005)."}, "notes": ["The bands, and so the gap, were made self-consistent with spin–orbit coupling, with no atom moved.", "Coordinates of k are in the reciprocal axes of the conventional cell.", "The remaining notes are on the crystal's structure and ground state.", "The gap in r²SCAN is typically 20 to 30% too narrow, by our tests."], "values": {"r²SCAN_gap_without_the_coupling_eV": 6.41, "r²SCAN_gap_with_the_coupling_eV": 6.41, "valence_top_at": "near k = (0, 0, 0.42)", "conduction_bottom_at": "Γ", "valence_spin_splitting_meV": 1, "conduction_spin_splitting_meV": 0, "conduction_spin_splitting_coefficient_α_eV_Å": "under 0.05"}, "structure": {"cell": {"a": 8.402, "b": 10.953, "c": 7.153}, "sites": [["Y", "4a", 0.1237, 0, 0], ["P", "4a", 0.7495, 0, 0], ["P", "8c", 0.0136, 0.3229, 0.457], ["O", "4b", 0, 0.3748, 0.25], ["O", "8c", 0.0163, 0.19, 0.0358], ["O", "8c", 0.1368, 0.3896, 0.9502], ["O", "8c", 0.1516, 0.0213, 0.6723], ["O", "8c", 0.1623, 0.3726, 0.5385]], "relaxed_in": "r²SCAN", "starting_structure": "a calculated one from the Alexandria database"}, "ground_state": {"method": "r²SCAN", "program": "dft", "energy_above_hull_meV_per_atom": 11, "magnetic_order": "none"}, "notes_on_the_results": {"notes": ["Without the coupling, neither edge is a threefold level that lies clear of the other bands, so no split-off energy is given.", "Spins at the valence edge: the band's two branches lie within 1 meV of each other. At the zone-boundary point k = (0, 0, 0.5) the level is fourfold, or nearly, so no one linear coefficient describes it.", "Spins at the conduction edge: the band's two branches lie within 1 meV of each other. Near Γ they have no splitting that is linear in k, or one with a coefficient under 0.05 eV Å.", "The remaining notes are on the crystal's structure and ground state.", "The crystal lies 11 meV per atom above another structure of this formula, a measured one (COD 1533452) in space group P2_1/m."]}, "run_times": {"this_property": ["r²SCAN+SOC single point with band energies (26 atoms, 32 k-points, with a search for the band edges over many further k-points): 70 s on 16 vCPUs (AMD EPYC)."]}}